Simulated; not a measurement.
{"material": "amorphous SiO₂/largely crystalline HfO₂ with an oxide layer of 50% Rb and 50% Tb", "family": "dipole layers between amorphous silica and largely crystalline hafnia", "design": {"dopant": "Rb", "codopant": "Tb", "share": 50}, "added_cations_1e14_per_cm2": {"Rb": 3.63, "Tb": 3.63}, "method": "Learned potentials made this structure. NEP89 quenched the two films, and PET-MAD relaxed them, and then, with every mass set to 25 u, melted the middle of the stack at 5000 K, held it at 3200 K for 4.5 ps, cooled it to 1400 K in 9 ps and then to 100 K, and relaxed it. r²SCAN in our DFT code at 500 eV (PAW, Γ point, dipole correction) then relaxed it for up to 12 steps, towards 0.12 eV/Å. Atoms tagged 0 stayed where the potentials put them, and those tagged 2 moved as one body. The undoped stacks' and crystalline oxides' values were calculated beforehand in our DFT code, with the same PAW files. A threshold shift is the vacuum step of a blank, which is the same stack with a layer of HfO₂, less this stack's. The learned potential is poor for open 4f shells, so it melted Y in place of Tb, and only the DFT relaxation tells the two apart. There Tb is trivalent, with its 4f electrons held in the core, so their levels are left out of the gap.", "check_against_measurements": "This method missed its check: for six elements, differences between mean shifts were 0.32 V off, where 0.25 was allowed and predicting no change gives 0.44. That supports a large change's direction, and not its size. The other quantities are unchecked. No measured shift was compared for Rb. No measured shift was compared for Tb.", "limits": "There is no silicon channel, gate metal or fixed charge, and the layer was put at the interface by hand. The potentials have no explicit long-range electrostatics. PET-MAD's energies favour large dipoles more than r²SCAN's do, so it probably exaggerates differences between layers. The slab's free faces can set its gap. The melt's height is fixed by an assumed volume for each oxide, which the added thickness mostly repeats.", "note": "This is one small glass. Its step scatters from glass to glass by 0.6 to 1.2 V, depending on the layer, so only the mean of many is a prediction. A state's shares are as our DFT code divides it among the atoms, and another division would give other shares.", "caution": "Some of these results are doubtful; see the notes after them.", "zero_of_the_shifts": "The blank only adds HfO₂ to HfO₂, which should shift nothing, yet its vacuum step lies 0.26 ± 0.05 V from that of the stack with no layer, for an unknown cause. So the zero of these shifts is unsure by about that much, and those from the blank were mostly more negative than the measured ones.", "threshold_shift_of_all_cells_V": {"mean": -1.155, "standard_error": 0.095, "cells": 125, "mean_from_the_stack_with_no_layer": -0.887}, "r2SCAN": {"vacuum_step_hafnia_less_silica_eV": -0.223, "slab_gap_eV": 3.539, "highest_filled_state_shares": {"Si": 0.0, "O": 0.95, "Hf": 0.05, "Rb": 0.0, "Tb": 0.0}, "lowest_empty_state_shares": {"Si": 0.08, "O": 0.57, "Hf": 0.03, "Rb": 0.2, "Tb": 0.12}, "threshold_shift_V": -1.709, "largest_force_left_eV_per_angstrom": 0.066, "dopants": {"Rb": {"effective_coordination_number": 5.24, "oxygen_bond_angstrom": 2.94, "share_of_its_oxygens_on_Si": 0.41, "share_of_its_oxygens_on_Hf": 0.82}, "Tb": {"effective_coordination_number": 4.74, "oxygen_bond_angstrom": 2.227, "share_of_its_oxygens_on_Si": 0.47, "share_of_its_oxygens_on_Hf": 0.59}}, "Si_O_Si_bridges": 43, "oxygens_on_one_Si": 10, "O_O_bonds": 0}, "structure_from_the_learned_potentials": {"cell_angstrom": [10.5, 10.5, 29.0], "elements": "Si O O O O Si Si O O O Si O Si O O Si Si O Si Si O O O O O O O Si O O Si O O O O O O O Si O Si Si O O Si O Si O O O O Si O O O O Si O O O Si O O Si O O Si O O Si Si Si O Hf Hf O O O O O O O O Hf O Hf O O O O O Hf O Hf O Hf O O O O O Hf Hf O O Hf Hf O O O O O Hf Hf O O O O Hf Hf O O O O Hf Hf O O O O Hf Hf O O Hf Hf O Hf Hf O O O Hf O Rb O Tb O O Tb Rb Tb O Rb Tb O Rb O O O", "tags": "0000010110110111001010101011001011000011011001010110110111100001101001002212221211111122212121211221211122121112221111221221121112222221122122111111111111111111", "positions_angstrom": [[2.89, 8.423, 5.598], [7.888, 6.806, 5.946], [8.286, 2.009, 6.924], [9.665, 8.575, 5.45], [4.387, 8.602, 5.022], [8.369, 1.175, 13.212], [6.776, 9.222, 8.479], [4.086, 3.06, 9.762], [0.763, 4.914, 12.628], [8.072, 8.752, 7.615], [10.445, 9.716, 12.078], [0.15, 5.853, 10.185], [1.938, 3.24, 6.665], [7.288, 0.059, 9.301], [8.073, 6.126, 12.83], [9.074, 5.739, 9.755], [1.843, 8.073, 8.139], [3.144, 2.26, 6.185], [8.219, 7.483, 11.903], [1.388, 6.0, 6.14], [6.363, 2.244, 10.367], [4.971, 0.527, 5.432], [9.848, 0.352, 13.127], [1.742, 9.541, 5.24], [8.31, 4.569, 10.51], [8.966, 5.626, 8.134], [8.43, 7.148, 10.33], [10.45, 3.151, 16.049], [0.643, 9.047, 7.598], [0.4, 2.81, 6.36], [10.486, 1.361, 9.994], [2.182, 4.626, 5.902], [4.127, 8.525, 11.464], [0.115, 2.684, 14.516], [7.006, 9.18, 5.187], [5.868, 2.868, 5.877], [1.496, 6.551, 7.671], [10.315, 5.756, 5.842], [2.513, 8.32, 11.274], [5.487, 6.153, 11.22], [8.16, 8.385, 6.021], [7.596, 1.133, 10.462], [8.225, 2.824, 13.103], [10.125, 0.452, 5.97], [8.85, 5.644, 6.511], [1.386, 2.147, 10.364], [0.329, 9.528, 6.06], [2.128, 8.397, 9.693], [4.987, 1.571, 7.936], [9.019, 1.929, 10.432], [2.119, 6.863, 11.776], [9.874, 1.693, 6.942], [10.455, 10.356, 10.596], [6.024, 8.276, 9.57], [2.157, 7.042, 5.162], [6.758, 8.234, 12.104], [5.551, 7.748, 11.044], [2.391, 4.598, 10.621], [7.532, 0.521, 11.952], [5.635, 9.435, 7.352], [4.702, 1.822, 6.344], [6.578, 3.609, 8.238], [3.113, 8.473, 7.215], [1.292, 5.559, 11.298], [1.215, 2.594, 16.886], [1.97, 3.516, 8.25], [2.449, 3.276, 9.753], [10.328, 1.296, 8.426], [8.047, 4.34, 6.046], [5.477, 2.65, 9.029], [7.188, 3.207, 6.768], [5.518, 9.542, 5.739], [3.517, 2.12, 22.15], [0.016, 0.65, 23.543], [6.989, 5.021, 19.839], [7.012, 2.119, 22.155], [5.262, 4.607, 23.92], [5.268, 7.048, 23.971], [3.718, 8.56, 18.174], [5.268, 9.856, 23.916], [10.241, 6.775, 18.268], [7.531, 0.932, 14.571], [9.785, 4.278, 18.258], [3.632, 9.986, 19.741], [5.262, 3.496, 20.322], [1.952, 2.131, 18.726], [0.014, 4.648, 21.963], [0.011, 7.371, 22.158], [0.022, 9.899, 21.959], [8.438, 7.229, 15.629], [1.769, 9.854, 23.914], [8.958, 5.933, 17.015], [3.514, 4.648, 21.964], [10.328, 5.274, 19.887], [0.014, 2.122, 22.157], [6.993, 2.887, 15.231], [0.66, 9.54, 17.962], [3.515, 7.369, 22.16], [8.762, 4.607, 23.918], [8.676, 3.493, 20.381], [7.019, 7.367, 22.152], [3.487, 4.76, 19.901], [5.506, 7.448, 18.068], [8.815, 9.337, 20.152], [1.769, 1.795, 23.966], [3.517, 0.649, 23.541], [5.332, 2.244, 18.553], [8.761, 7.052, 23.978], [1.775, 3.445, 20.276], [3.563, 0.952, 18.141], [10.355, 1.463, 19.025], [3.521, 9.894, 21.959], [7.015, 5.901, 23.547], [8.763, 3.237, 22.445], [6.618, 9.056, 18.007], [3.577, 3.517, 18.322], [7.248, 6.24, 18.097], [1.878, 5.925, 19.605], [7.014, 0.652, 23.546], [8.764, 8.487, 22.443], [5.589, 2.287, 16.434], [1.762, 4.604, 23.919], [8.769, 9.86, 23.911], [5.307, 8.672, 20.3], [8.703, 2.533, 18.604], [1.764, 8.485, 22.442], [1.765, 8.682, 20.281], [7.301, 1.088, 18.629], [10.439, 4.81, 15.846], [5.262, 1.8, 23.973], [5.264, 3.239, 22.445], [5.268, 8.485, 22.444], [1.758, 7.046, 23.972], [7.015, 9.897, 21.962], [0.01, 5.9, 23.548], [6.903, 9.944, 19.79], [1.992, 0.681, 20.13], [1.766, 3.237, 22.443], [3.512, 5.899, 23.55], [8.634, 6.091, 20.341], [8.763, 1.8, 23.972], [7.016, 4.645, 21.964], [0.21, 10.111, 19.807], [5.073, 5.986, 19.498], [3.264, 4.253, 15.495], [8.986, 2.475, 16.514], [1.691, 7.706, 18.325], [1.562, 9.332, 12.233], [9.5, 8.418, 12.316], [9.62, 4.514, 13.749], [5.164, 10.086, 15.756], [6.632, 4.381, 11.779], [5.184, 7.004, 16.157], [1.483, 0.379, 15.173], [6.683, 6.299, 14.771], [5.945, 4.133, 13.939], [8.802, 9.794, 16.541], [5.239, 0.734, 19.982], [7.839, 4.672, 15.604], [6.919, 3.633, 18.365]]}, "structure_after_r2SCAN": {"cell_angstrom": [10.5, 10.5, 29.0], "elements": "Si O O O O Si Si O O O Si O Si O O Si Si O Si Si O O O O O O O Si O O Si O O O O O O O Si O Si Si O O Si O Si O O O O Si O O O O Si O O O Si O O Si O O Si O O Si Si Si O Hf Hf O O O O O O O O Hf O Hf O O O O O Hf O Hf O Hf O O O O O Hf Hf O O Hf Hf O O O O O Hf Hf O O O O Hf Hf O O O O Hf Hf O O O O Hf Hf O O Hf Hf O Hf Hf O O O Hf O Rb O Tb O O Tb Rb Tb O Rb Tb O Rb O O O", "tags": "0000010110110111001010101011001011000011011001010110110111100001101001002212221211111122212121211221211122121112221111221221121112222221122122111111111111111111", "positions_angstrom": [[2.89, 8.423, 5.598], [7.888, 6.806, 5.946], [8.286, 2.009, 6.924], [9.665, 8.575, 5.45], [4.387, 8.602, 5.022], [8.467, 1.13, 13.227], [6.776, 9.222, 8.479], [4.098, 3.01, 9.766], [0.802, 4.9, 12.56], [8.072, 8.752, 7.615], [10.516, 9.685, 12.051], [0.222, 5.876, 10.123], [1.938, 3.24, 6.665], [7.289, 0.041, 9.322], [8.125, 6.116, 12.827], [9.136, 5.725, 9.75], [1.843, 8.073, 8.139], [3.144, 2.26, 6.185], [8.276, 7.463, 11.893], [1.388, 6.0, 6.14], [6.394, 2.224, 10.368], [4.971, 0.527, 5.432], [9.938, 0.316, 13.101], [1.742, 9.541, 5.24], [8.418, 4.536, 10.516], [8.966, 5.626, 8.134], [8.482, 7.124, 10.32], [10.71, 3.082, 16.032], [0.643, 9.047, 7.598], [0.4, 2.81, 6.36], [10.508, 1.337, 9.994], [2.182, 4.626, 5.902], [4.187, 8.498, 11.424], [0.344, 2.634, 14.49], [7.006, 9.18, 5.187], [5.868, 2.868, 5.877], [1.496, 6.551, 7.671], [10.315, 5.756, 5.842], [2.575, 8.305, 11.248], [5.566, 6.128, 11.212], [8.16, 8.385, 6.021], [7.619, 1.108, 10.486], [8.381, 2.772, 13.132], [10.125, 0.452, 5.97], [8.85, 5.644, 6.511], [1.408, 2.127, 10.357], [0.329, 9.528, 6.06], [2.154, 8.4, 9.678], [4.987, 1.571, 7.936], [9.044, 1.896, 10.442], [2.181, 6.849, 11.739], [9.874, 1.693, 6.942], [10.503, 10.322, 10.567], [6.05, 8.236, 9.539], [2.157, 7.042, 5.162], [6.829, 8.238, 12.053], [5.615, 7.72, 11.029], [2.441, 4.593, 10.584], [7.573, 0.512, 11.98], [5.635, 9.435, 7.352], [4.702, 1.822, 6.344], [6.578, 3.609, 8.238], [3.113, 8.473, 7.215], [1.342, 5.559, 11.251], [1.476, 2.524, 16.868], [1.97, 3.516, 8.25], [2.469, 3.254, 9.747], [10.328, 1.296, 8.426], [8.047, 4.34, 6.046], [5.498, 2.634, 9.042], [7.188, 3.207, 6.768], [5.518, 9.542, 5.739], [3.797, 2.102, 22.164], [0.296, 0.632, 23.557], [7.284, 4.99, 19.86], [7.292, 2.102, 22.168], [5.541, 4.589, 23.934], [5.547, 7.03, 23.985], [4.009, 8.591, 18.202], [5.548, 9.839, 23.93], [10.54, 6.72, 18.267], [7.683, 0.871, 14.61], [10.055, 4.234, 18.26], [3.899, 9.988, 19.776], [5.537, 3.474, 20.336], [2.21, 2.114, 18.745], [0.293, 4.63, 21.977], [0.291, 7.353, 22.172], [0.301, 9.881, 21.973], [8.736, 7.138, 15.604], [2.049, 9.836, 23.928], [9.234, 5.888, 17.056], [3.794, 4.63, 21.978], [10.638, 5.225, 19.898], [0.294, 2.104, 22.171], [7.217, 2.836, 15.305], [0.912, 9.515, 17.959], [3.794, 7.351, 22.174], [9.042, 4.589, 23.932], [8.955, 3.449, 20.386], [7.298, 7.349, 22.165], [3.761, 4.747, 19.933], [5.776, 7.442, 18.172], [9.095, 9.321, 20.163], [2.048, 1.778, 23.98], [3.797, 0.632, 23.555], [5.6, 2.225, 18.62], [9.04, 7.034, 23.992], [2.023, 3.449, 20.274], [3.834, 0.94, 18.183], [10.622, 1.43, 19.034], [3.8, 9.876, 21.973], [7.295, 5.883, 23.561], [9.043, 3.219, 22.459], [6.918, 9.027, 18.033], [3.838, 3.503, 18.351], [7.516, 6.222, 18.116], [2.176, 5.93, 19.64], [7.293, 0.634, 23.559], [9.044, 8.469, 22.456], [5.811, 2.267, 16.484], [2.042, 4.586, 23.933], [9.048, 9.842, 23.924], [5.596, 8.646, 20.299], [8.977, 2.501, 18.616], [2.044, 8.467, 22.456], [2.039, 8.676, 20.274], [7.567, 1.068, 18.65], [10.684, 4.74, 15.843], [5.542, 1.782, 23.987], [5.543, 3.221, 22.459], [5.547, 8.467, 22.458], [2.038, 7.028, 23.986], [7.295, 9.879, 21.976], [0.29, 5.882, 23.562], [7.187, 9.932, 19.812], [2.252, 0.681, 20.154], [2.045, 3.22, 22.457], [3.791, 5.881, 23.564], [8.943, 6.041, 20.336], [9.042, 1.782, 23.986], [7.295, 4.627, 21.977], [0.479, 10.084, 19.817], [5.355, 5.959, 19.555], [3.56, 4.184, 15.6], [9.244, 2.416, 16.507], [1.992, 7.688, 18.32], [1.631, 9.311, 12.204], [9.574, 8.385, 12.289], [9.753, 4.481, 13.812], [5.3, 10.072, 15.946], [6.74, 4.387, 11.84], [5.372, 6.965, 16.271], [1.624, 0.263, 15.216], [6.883, 6.251, 14.902], [6.16, 4.101, 14.018], [9.034, 9.732, 16.553], [5.518, 0.717, 20.026], [8.051, 4.614, 15.698], [7.196, 3.604, 18.375]]}, "notes_on_the_results": {"known_limit": "Where our DFT code holds a lanthanide's 4f shell in the core, it uses pslibrary's PAW files with an added f projector. That projector was set by agreement with VASP, so a repeat in VASP isn't wholly independent. "}, "run_times": ["melt and quench of 2 cells with the learned potential PET-MAD, 64 runs (160 atoms): 2,003 to 4,885 s each on 4 vCPUs (AMD EPYC, Intel Xeon).", "r²SCAN relaxation in our DFT code, 125 runs (160 atoms): 117 to 984 s each on 16 vCPUs (AMD EPYC, Intel Xeon).", "HSE06 single point in our DFT code, 4 runs (160 atoms): 508 to 634 s each on 16 vCPUs (AMD EPYC)."]}